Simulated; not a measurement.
{"reaction": "SiCl(NH2)3 → Si(NH2)3 + Cl", "what": "Loss of Cl from triaminochlorosilane as a radical, in the gas", "ligands": {"NH2": "amido"}, "about": "Each species is calculated as one uncharged molecule in vacuum, in its lowest form found, whatever its form in a real solid, liquid or vapour. Molecules are chosen to fill series, and some have never been made.", "series": ["Loss of Cl from MCl(NH2)3 as a radical, in the gas", "Loss of X from Si(NH2)3X as a radical, in the gas", "Loss of Cl from SiClZ3 as a radical, in the gas", "Loss of Cl from SiClₙ(NH2)₄₋ₙ as a radical, in the gas"], "method": {"program": "The DFT code, in Gaussian basis sets, with all electrons and scalar relativity (X2C).", "structures": "Shapes, conformers and spins were searched with the learned potential OrbMol-v2. The lowest few of each spin were then relaxed in PBE0-D3(BJ), which also gave the harmonic vibrations. That used x2c-TZVPPall on C and H, and the energies' basis on other atoms.", "energies": "Single points on those structures, each with a search for lower electronic states, in x2c-TZVPPall (quadruple zeta from K on) with added diffuse functions, and with no counterpoise correction. Open shells are unrestricted, and so is a singlet where that lowers it. Each species has the spin that is lowest in ωB97M-V, which is the main method. ωB97M(2) is a double hybrid.", "CCSD(T)": "On restricted Hartree–Fock orbitals, in x2c-TZVPPall, plus MP2's change on going to x2c-QZVPPall with added diffuse functions. Hf to Hg instead have cc-pwCVTZ-PP and cc-pwCVQZ-PP, with core potentials. The valence is correlated, with any shells just under it, and the rest is frozen. It isn't extrapolated to a complete basis.", "thermal_terms": "An ideal gas at 1 bar, of rigid rotors with PBE0-D3(BJ)'s unscaled harmonic vibrations. The entropy of modes under about 100 cm⁻¹ is damped by Grimme's formula. Only one conformer counts, so entropies and free energies of floppy molecules are rough. All the methods share these terms, and the spin–orbit shift.", "charges_and_bond_orders": "Intrinsic charges and spin populations come from the DFT code's own form of intrinsic atomic orbitals, and bond orders are Wiberg–Mayer indices in similar orbitals.", "spin_orbit_coupling": "Only degenerate radicals' first-order lowering is counted, from their PBE0 orbitals, or for a free atom from the DFT code's built-in PBE atom."}, "check_against_measurements": "On 36 measured main-group bond enthalpies (nearly all to H, halogens or alkyls, and none of them to Ga or In), ωB97M-V is off by a mean of 10 kJ/mol (3.1%), and passes the marks that were set beforehand. Its changes between like molecules are 18% off, and 40 of the 40 clear ones have the right sign. The other methods' mean errors are PBE0-D3(BJ) 4.7% on 39, r²SCAN-D4 5.4% on 39, ωB97M(2) 3.3%, CCSD(T) 3.3% on 38. Cases that the two ωB97M functionals were probably fitted to don't count for those.", "check_of_the_search": "Of 139 random reactions that were searched again, with 2.5 times the effort and other random starts, 0 of 263 species and 2 of 32 saddles came out over 4 kJ/mol lower. The largest fall in a barrier was 41 kJ/mol (13%). The reaction enthalpies moved by a mean of 0.1 kJ/mol (0.04%). That leaves out 1 whose repeat hadn't ended.", "products_less_reactants": {"enthalpy_at_298_K_kJ_per_mol": {"ωB97M-V": 507.7, "PBE0-D3(BJ)": 487.2, "r²SCAN-D4": 486.0, "ωB97M(2)": 502.1, "CCSD(T)": 495.2}, "agreement": "The 5 values agree on its sign. They span 22 kJ/mol, or 4% of ωB97M-V's.", "its_parts_kJ_per_mol": {"ωB97M-V electronic energy": 516.7, "spin–orbit shift": -3.7, "PBE0-D3(BJ) zero-point energy": -9.2, "heating to 298 K": 3.9}, "PBE0-D3(BJ)_entropy_at_298_K_J_per_mol_K": 143, "ωB97M-V_Gibbs_energy_at_1_bar_kJ_per_mol": {"298 K": 465, "500 K": 436, "700 K": 408}, "D3(BJ)_dispersion's_part_of_PBE0's_value_kJ_per_mol": 6.4}, "the_broken_bond_in_PBE0-D3(BJ)": {"ligand": "Cl", "distances_Å": {"Si–Cl": 2.075}, "bond_order": 0.81, "relaxed_force_constant_N_per_m": 248, "ligand's_intrinsic_charge_e": -0.38, "ligand's_Bader_charge_e": -0.8, "electronic_energy_to_part_the_unrelaxed_fragments_kJ_per_mol": 500, "their_relaxation_afterwards_kJ_per_mol": {"the rest": -5, "the ligand": 0}}, "ceilings_on_the_rate": {"method": "A rough ceiling, as no path was searched: the equilibrium constant, times the rate at which the two products would rejoin if every collision of hard spheres 5 Å across did so, and at most kT/h. A barrier to rejoining, a change of spin or the need to line up makes the real rate lower, perhaps by powers of ten. It's the forward rate alone, in the high-pressure limit, so a small molecule at a reactor's pressure can be far slower, and a surface far faster. The rates aren't checked against measurements, and an error of 10 kJ/mol changes one 8-fold at 300 °C. The methods share their entropies, whose error can be tenfold too, and isn't in the spread.", "200 °C": {"log10_of_the_rate_per_s": {"ωB97M-V": -38.7, "PBE0-D3(BJ)": -36.4, "r²SCAN-D4": -36.3, "ωB97M(2)": -38.1, "CCSD(T)": -37.3}, "spread_across_methods_in_powers_of_ten": 2.4, "in_ωB97M-V": {"set_by": "the products' parting", "ΔH_kJ_per_mol": 508, "log10_of_the_prefactor_of_exp(−ΔH/RT)_per_s": 17.4}}, "300 °C": {"log10_of_the_rate_per_s": {"ωB97M-V": -29.0, "PBE0-D3(BJ)": -27.1, "r²SCAN-D4": -27.0, "ωB97M(2)": -28.5, "CCSD(T)": -27.8}, "spread_across_methods_in_powers_of_ten": 2.0, "in_ωB97M-V": {"set_by": "the products' parting", "ΔH_kJ_per_mol": 508, "log10_of_the_prefactor_of_exp(−ΔH/RT)_per_s": 17.4}}, "400 °C": {"log10_of_the_rate_per_s": {"ωB97M-V": -22.1, "PBE0-D3(BJ)": -20.5, "r²SCAN-D4": -20.4, "ωB97M(2)": -21.7, "CCSD(T)": -21.2}, "spread_across_methods_in_powers_of_ten": 1.7, "in_ωB97M-V": {"set_by": "the products' parting", "ΔH_kJ_per_mol": 508, "log10_of_the_prefactor_of_exp(−ΔH/RT)_per_s": 17.3}}}, "species": [{"species": "SiCl(NH2)3", "name": "triaminochlorosilane", "formula": "H6ClN3Si", "spin": "singlet", "starts_relaxed": {"by the learned potential": 32, "by DFT, until clearly higher": 1}, "in_PBE0-D3(BJ)": {"bonds_to_the_centre": [{"ligand": "Cl", "count": 1, "distances_Å": {"Si–Cl": 2.075}, "bond_order": 0.81, "relaxed_force_constant_N_per_m": 248, "ligand's_intrinsic_charge_e": -0.38}, {"ligand": "NH2", "count": 3, "distances_Å": {"Si–N": 1.697}, "bond_order": 0.89, "relaxed_force_constant_N_per_m": 443, "ligand's_intrinsic_charge_e": -0.35}], "angles_degrees": {"Cl–Si–N": [103, 118], "N–Si–N": [105, 124]}, "centre's_charge_e": {"intrinsic": 1.47, "Bader": 3.13}, "dipole_moment_D": 2.43, "highest_filled_level_eV": -7.21, "orbital_gap_eV": 6.79, "zero_point_energy_kJ_per_mol": 214.4, "entropy_at_298_K_J_per_mol_K": 355, "strongest_harmonic_infrared_bands_[cm⁻¹,km/mol]": [[331, 192], [505, 175], [938, 196], [949, 195], [1570, 224]], "atoms_Å": "Si 0.000 0.000 0.000; Cl -1.522 1.402 0.159; N 0.481 -0.830 1.399; H -0.108 -1.548 1.787; H 1.021 -0.359 2.105; N -0.686 -1.188 -1.012; H -1.356 -0.934 -1.717; H -0.164 -2.010 -1.265; N 1.345 0.952 -0.440; H 1.225 1.783 -0.991; H 2.247 0.529 -0.583"}}, {"species": "Si(NH2)3", "name": "triamidosilicon", "formula": "H6N3Si", "spin": "doublet", "⟨S²⟩_in_ωB97M-V": 0.752, "starts_relaxed": {"by the learned potential": 32, "by DFT, until clearly higher": 2}, "in_PBE0-D3(BJ)": {"bonds_to_the_centre": [{"ligand": "NH2", "count": 3, "distances_Å": {"Si–N": 1.725}, "bond_order": 0.93, "relaxed_force_constant_N_per_m": 342, "ligand's_intrinsic_charge_e": -0.36}], "angles_degrees": {"N–Si–N": [108]}, "centre's_charge_e": {"intrinsic": 1.09, "Bader": 2.32}, "centre's_intrinsic_spin_population": 0.69, "dipole_moment_D": 0.24, "highest_filled_level_eV": -4.7, "orbital_gap_eV": 3.39, "zero_point_energy_kJ_per_mol": 205.2, "entropy_at_298_K_J_per_mol_K": 333, "strongest_harmonic_infrared_bands_[cm⁻¹,km/mol]": [[404, 176], [425, 224], [890, 250], [1565, 184], [3700, 84]], "atoms_Å": "Si 0.000 0.000 0.000; N -0.754 -1.072 -1.121; H -0.987 -2.013 -0.850; H -1.450 -0.688 -1.741; N -0.451 1.611 -0.423; H -1.261 2.040 -0.007; H 0.289 2.282 -0.558; N 1.708 -0.140 -0.199; H 2.328 0.040 0.574; H 2.051 -0.896 -0.772"}}, {"species": "Cl", "name": "chlorine atom", "formula": "Cl", "smiles": "[Cl]", "spin": "doublet", "⟨S²⟩_in_ωB97M-V": 0.752}], "run_times": ["search over shapes, conformers and spins, with the learned potential OrbMol-v2, 2 runs (10 to 11 atoms): 33 to 53 s each on 4 vCPUs (AMD EPYC).", "PBE0-D3(BJ) relaxations and vibrations, in the DFT code, 3 runs (1 to 11 atoms): 5 to 164 s each on 4 vCPUs (AMD EPYC, Intel Xeon).", "single points in four functionals, with PBE0's charges and bond orders, in the DFT code, 3 runs (1 to 11 atoms): 7 to 75 s each on 4 vCPUs (AMD EPYC, Intel Xeon).", "CCSD(T) in a triple-zeta basis, and MP2 in a quadruple-zeta one, in the DFT code (11 atoms): 29 s on 16 vCPUs (AMD EPYC).", "CCSD(T) in a triple-zeta basis, and MP2 in a quadruple-zeta one, in the DFT code (10 atoms): 70 s on 8 vCPUs (AMD EPYC).", "CCSD(T) in a triple-zeta basis, and MP2 in a quadruple-zeta one, in the DFT code (1 atoms): 4 s on 4 vCPUs (AMD EPYC).", "PBE0-D3(BJ) single points of the two unrelaxed fragments, in the DFT code (10 atoms): 7 s on 4 vCPUs (AMD EPYC)."]}